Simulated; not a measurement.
{"formula": "Sr2Pd4Ga3Al", "space_group": "P-4m2", "property": "relaxed structure and formation energy", "method": {"name": "r²SCAN", "program": "dft", "known_error": "On alloys and other crystals with few anions or none in our tests, it missed measured formation enthalpies by 0.05 eV per atom and volumes by 1.5% on average. Its competing phases and elements may have used any of our builds. Put on one zero, their energies agreed within 0.13 meV per atom in nine of ten, but about one magnetic run in fifty ended in another state."}, "notes": ["A learned potential took the relaxation's first steps, and DFT finished it. No distortion of lower symmetry was looked for, except any that an order of spins or orbitals brings, so the crystal may be unstable against one.", "The hull is built from a list of measured and predicted phases of these elements, in the same method. Most of those were relaxed by a learned potential and then loosely by DFT, which in a few left the potential's cell as it was.", "In our tests the cohesive energies of 22 transition metals missed by 0.4 eV per atom on average, and a compound carries its elements' errors in proportion.", "The states at the Fermi level are averaged over about 0.1 eV.", "A label such as Pd1 counts that element's sites, in the structure's order.", "Our list of phases has no other structure of this formula, so none was compared."], "values": {"formation_energy_eV_per_atom": -0.756, "energy_above_hull_meV_per_atom": 30, "cohesive_energy_eV_per_atom": 3.97, "band_gap_eV": 0.0, "states_at_fermi_level_per_eV_per_atom": 0.5, "unenhanced_sommerfeld_coefficient_mJ_per_K2_per_mol_of_atoms": 1.19, "density_g_per_cm3": 6.97, "volume_Å3_per_atom": 19.95, "magnetic_order": "none", "dimensions_of_bonding": 3, "is_polar": false, "nearest_neighbours_Å": {"Pd–Ga": 2.53, "Pd–Al": 2.57, "Sr–Pd": 3.32}, "neighbours": {"Sr": "8 Pd (4 at 3.32 and 4 at 3.40 Å), 6 Ga (4 at 3.38 and 2 at 3.42 Å) and 2 Al at 3.42 Å", "Pd1 and Pd2": "4 Ga at 2.53 Å, 4 Pd at 3.14 Å and 4 Sr at 3.32 Å [distorted cuboctahedron]", "Pd3": "3 Ga (1 at 2.56 and 2 at 2.57 Å), 2 Al at 2.57 Å and 4 Sr at 3.40 Å", "Ga1": "4 Pd at 2.57 Å, 4 Al at 3.14 Å and 4 Sr at 3.42 Å", "Ga2": "5 Pd (4 at 2.53 and 1 at 2.56 Å) and 4 Sr at 3.38 Å", "Al": "4 Pd at 2.57 Å, 4 Ga at 3.14 Å and 4 Sr at 3.42 Å"}, "shortest_distances_of_other_pairs_Å": {"Ga–Ga": 3.98}, "lowest_mixture_of_other_formulas": [{"formula": "SrPd3Ga2", "space_group": "P6/mmm", "share_of_atoms": 0.4, "formation_energy_eV_per_atom": -0.812, "structure_is_from": "OQMD"}, {"formula": "SrPdGa", "space_group": "P2_1/c", "share_of_atoms": 0.3, "formation_energy_eV_per_atom": -0.72, "structure_is_by_analogy": true}, {"formula": "PdAl", "space_group": "P2_13", "share_of_atoms": 0.2, "formation_energy_eV_per_atom": -0.926, "structure_is_from": "the Materials Project"}, {"formula": "SrGa2", "space_group": "P6/mmm", "share_of_atoms": 0.1, "formation_energy_eV_per_atom": -0.602, "structure_is_from": "the Materials Project"}], "energy_above_that_mixture_meV_per_atom": 30}, "structure": {"cell": {"a": 4.435, "c": 10.139}, "sites": [["Sr", "2g", 0, 0.5, 0.2435], ["Pd", "1a", 0, 0, 0], ["Pd", "1b", 0.5, 0.5, 0], ["Pd", "2g", 0, 0.5, 0.6276], ["Ga", "1c", 0.5, 0.5, 0.5], ["Ga", "2g", 0, 0.5, 0.8796], ["Al", "1d", 0, 0, 0.5]], "relaxed_in": "r²SCAN", "before_relaxation": {"source": "a calculated one from the Alexandria database", "space_group": "P-4m2", "cell": {"a": 4.442, "c": 10.351}, "sites": [["Sr", "2g", 0, 0.5, 0.2441], ["Pd", "1a", 0, 0, 0], ["Pd", "1b", 0.5, 0.5, 0], ["Pd", "2g", 0, 0.5, 0.6278], ["Ga", "1c", 0.5, 0.5, 0.5], ["Ga", "2g", 0, 0.5, 0.8773], ["Al", "1d", 0, 0, 0.5]]}}, "notes_on_the_results": {"notes": ["The formation energy is relative to fcc Sr (ferromagnetic in r²SCAN, unlike the real metal; the moments lower that metal by about 8 meV per Sr atom), fcc Pd (ferromagnetic in r²SCAN, unlike the real metal; the moments lower that metal by about 10 meV per Pd atom), α-Ga and fcc Al.", "No lower state came from starting with parallel or opposed spins."]}, "run_times": {"relaxation_and_ground_state": ["The learned potential PET-MAD, first guess at the structure, which DFT may not use (10 atoms): 11 s on 4 vCPUs (Intel Xeon).", "r²SCAN single point, 12 runs (10 atoms): from 9 s (75 k-points, spin-polarised) to 36 s (192 k-points, spin-polarised, light settings) on 4 vCPUs (AMD EPYC), summing to 4.1 min.", "r²SCAN single point, 2 runs (20 atoms, spin-polarised, light settings): 15 s (98 k-points) and 29 s (128 k-points) on 16 vCPUs (AMD EPYC).", "r²SCAN relaxation, 2 runs (10 atoms): 12 s (196 k-points, 4 steps) and 18 s (432 k-points, 6 steps) on 16 vCPUs (AMD EPYC).", "r²SCAN single point with band energies (10 atoms, 256 k-points, bands at 115 k-points): 18 s on 16 vCPUs (AMD EPYC).", "Together these used 42 vCPU-minutes."]}}